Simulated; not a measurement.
{"formula": "La4Cu2O", "space_group": "I4/mmm", "property": "plasma frequency and Fermi velocity", "method": {"name": "r²SCAN", "program": "The DFT code and BoltzTraP2 26.3.1", "known_error": "In our tests on 28 metals, its plasma frequencies missed the measured ones by 13% in the median and were mostly too high, most of all in the magnets Fe and FeSn, at 1.7 and 2.6 times the measured."}, "notes": ["BoltzTraP2 interpolated the bands from 278 irreducible k-points. The sums over the Fermi surface are at 300 K, without spin–orbit coupling. The plasma frequency is Drude's, unscreened. All electrons are taken to have one mean free path λ, which isn't calculated. Correlations that make electrons heavier are left out."], "values": {"plasma_frequency_eV": 3.11, "rms_fermi_velocity_1e5_m_per_s": 3.28, "resistivity_times_mean_free_path_1e-16_ohm_m2": 19.0, "lowest_plasma_frequency_eV": 1.5, "highest_plasma_frequency_eV": 3.66, "resistivity_times_mean_free_path_along_best_axis_1e-16_ohm_m2": 14.0, "resistivity_times_mean_free_path_along_worst_axis_1e-16_ohm_m2": 64.9}, "structure": {"cell": {"a": 4.993, "c": 14.35}, "sites": [["La", "4c", 0, 0.5, 0], ["La", "4e", 0, 0, 0.1901], ["Cu", "4e", 0, 0, 0.3815], ["O", "2a", 0, 0, 0]], "relaxed_in": "r²SCAN", "starting_structure": "a calculated one from the Alexandria database"}, "ground_state": {"method": "r²SCAN", "program": "dft", "energy_above_hull_meV_per_atom": 45, "magnetic_order": "none"}, "notes_on_the_results": {"notes": ["The plasma frequency is 3.66 eV in the ab plane and 1.50 along c, with a root mean square of 3.11. On their own k-mesh, these sums have 0.88 states per eV and atom at the Fermi level.", "The resistivity times λ is 14.0 × 10⁻¹⁶ Ω m² in the ab plane and 64.9 along c, with a harmonic mean of 19.0."]}, "run_times": {"this_property": ["r²SCAN single point with band energies, 2 runs (7 atoms, 243 k-points): 12 s (bands at 46 k-points) and 20 s (bands at 117 k-points) on 4 vCPUs (AMD EPYC).", "r²SCAN single point with band energies, 3 runs (7 atoms, 243 k-points): from 11 s (bands at 278 k-points) to 22 s (bands at 320 k-points) on 16 vCPUs (AMD EPYC), summing to 47 s.", "BoltzTraP2, band interpolation and Boltzmann transport, 3 runs (7 atoms, 6 bands): from 4 s (46 irreducible k-points) to 4 s (278 irreducible k-points) on 4 vCPUs, summing to 12 s.", "Together these used 15 vCPU-minutes."]}}